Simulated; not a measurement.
{"formula": "AgZnPS4", "space_group": "Pna2_1", "property": "point defect", "of": {"defect": "Pm on Ag's site"}, "method": {"name": "r²SCAN supercell at one k-point, searched from several starting structures in PBEsol, corrected for its size, and set against HSE06's band edges, with the 4f electrons of Pm held in the core, as many as Pm³⁺ has", "program": "VASP 6.6.1, with our DFT code for the band edges and the permittivity, and pydefect 0.10.1 for the correction", "known_error": "This sort of defect wasn't checked systematically, but donors' levels deeper than 0.1 eV were 0.4 eV from measured ones on average, and anion vacancies' 0.6 eV; any level at which the 4f shell of Pm gains or loses an electron is missing, and so is any charge that needs one; formation energies were 0.5 eV off for Schottky and Frenkel pairs, nearly all in halides, and a like calculation of neutral oxygen vacancies was 0.8 eV off."}, "notes": ["Charges from +2 to −4 were calculated, in a supercell of 56 atoms whose images lie 9.8 Å apart. There, at one mean-value k-point, away from Γ, VASP relaxed 28 defect structures with PBEsol, and then, with r²SCAN, the best at each charge that the defect held. A relaxation stops, often at its first step in the second functional, once it is predicted to gain under 4 meV more in the first or 8 meV in the second, and that gain is counted. One that runs out of steps may have up to 50 meV left. The size correction (after Kumagai and Oba) uses a static permittivity of 8.4 to 8.7 by axis.", "Only the nearest neighbours are listed, so longer bonds may be left out.", "The remaining notes are on the crystal's structure and ground state.", "r²SCAN puts Cu's and Ag's filled d levels too high, so such a compound's gap is typically 0.6 to 1.1 eV too narrow, and can close."], "caution": "Some of these results are doubtful; see the notes after them.", "values": {"stable_charges": null, "transition_levels": null, "formation_energy_with_fermi_level_at_valence_band_top_eV": null, "formation_energy_with_fermi_level_in_mid_gap_eV": null}, "structure": {"cell": {"a": 12.589, "b": 7.609, "c": 6.117}, "sites": [["Ag", "4a", 0.0731, 0.2195, 0], ["Zn", "4a", 0.1589, 0.4846, 0.4966], ["P", "4a", 0.0952, 0.7314, 0.9945], ["S", "4a", 0.0624, 0.2326, 0.4133], ["S", "4a", 0.113, 0.7482, 0.3295], ["S", "4a", 0.168, 0.9465, 0.8549], ["S", "4a", 0.1696, 0.5099, 0.881]], "relaxed_in": "r²SCAN", "starting_structure": "a measured one from the Crystallography Open Database"}, "ground_state": {"method": "r²SCAN", "program": "our DFT code", "energy_above_hull_meV_per_atom": 0, "magnetic_order": "none"}, "notes_on_the_results": {"notes": ["The band edges are HSE06's, by our DFT code, 3.4 eV apart. Aligned by the mean electrostatic potential, HSE06's valence-band top lies 0.48 eV below r²SCAN's, and its conduction-band bottom 0.27 eV above r²SCAN's, whose gap is 2.64 eV with the supercell's settings. Unless it is said below, a deep level stays put while those edges move, so its depth changes by that edge's shift.", "The defect's levels aren't settled, since at a charge of −4 the whole cell rearranged. Started from the same rearrangement, the perfect supercell gains nothing that matters in PBEsol, so the rearrangement is the defect's own, and reaches too far for this cell.", "The study goes on without counting those runs of the defect, so none of the numbers below is settled. As the Fermi level rises through the gap, the defect's charge goes from +2 to 0, then −2, then −4. (+2/0) lies 1.80 eV above the valence-band top and 1.60 eV below the conduction-band bottom. It takes more than one electron at once (negative U), and there the charge +1 lies 0.12 eV higher. (0/−2) lies 2.47 eV above the valence-band top and 0.93 eV below the conduction-band bottom. It takes more than one electron at once (negative U), and there the charge −1 lies 0.37 eV higher. (−2/−4) lies 3.33 eV above the valence-band top and 0.07 eV below the conduction-band bottom. It takes more than one electron at once, but there the charge −3 lies 0.09 eV higher, so near that a negative U isn't shown.", "At a charge of +2, it has 6 S at 2.72 to 3.16 Å, where Ag had 4 S at 2.53 to 2.62 Å, and lies 0.9 Å off the site. At a charge of 0, it has 5 S at 2.62 to 2.99 Å, where Ag had 4 S at 2.53 to 2.62 Å, and lies 0.6 Å off the site, and one S atom has moved 0.9 Å off its site. At a charge of −2, it has 5 S at 2.61 to 2.93 Å and 1 P at 2.90 Å, where Ag had 4 S at 2.53 to 2.62 Å, and lies 1.3 Å off the site, and one S atom has moved 1.4 Å towards the defect's site. At a charge of −4, it has 6 S at 2.66 to 2.93 Å and 1 Zn at 3.04 Å, where Ag had 4 S at 2.53 to 2.62 Å, and lies 1.4 Å off the site, and 2 Zn atoms have moved 1.1 to 1.5 Å towards the defect's site.", "Formation energy, not settled: 3.30 eV with the Fermi level in mid-gap (−0.09 eV at the valence-band top and 1.51 eV at the conduction-band bottom), under the conditions of growth that favour the defect most, with chemical potentials, counted from the elements at 0 K, of −6.01 eV for Pm and −0.29 eV for Ag, in equilibrium with solid ZnS from the Materials Project, solid PmPS₄ (structure by analogy) and solid Ag₂ZnP₂S₆ from the Materials Project. Where the energy is below zero, the defect would form until it had moved the Fermi level.", "At a charge of +1 the defect can capture an electron from the conduction-band bottom, which frees 1.71 eV. Its luminescence isn't settled, since its levels aren't, so these numbers are only for information. The atoms then move, by 9.2 amu^½ Å in mass-weighted distance, and give 1.03 eV to phonons, so the emission peaks at 0.69 eV. Of that relaxation, 0.08 eV is the correction for the cell's size, mostly for the ions' polarisation beyond it. The motion and its forces are only those within the cell. By the forces that set off that motion, the phonons' mean energy is 14 meV, and so the Huang–Rhys factor is 71. That makes the band 0.29 eV wide at half its height in the cold, and 0.55 eV at 300 K. The two states' parabolas cross 0.11 eV up, which is the classical barrier to capture without light. Any error in HSE06's gap passes into these energies. This capture is at the level (+1/0), 1.68 eV above the valence-band top and 1.71 eV below the conduction-band bottom. That isn't among the levels above, since the state at a charge of +1 misses being stable by 0.12 eV where it comes nearest. In that state, with one unpaired electron and 49% of the atoms' spin on one Pm, it has 5 S at 2.70 to 2.95 Å, where Ag had 4 S at 2.53 to 2.62 Å, and lies 0.4 Å off the site.", "At a charge of −2, −3 and −4 at least one starting structure didn't settle, or rearranged the whole cell, and is left out. The 4f electrons of Pm are held in the core, so any band edge, level or trapping that they would bring is left out. That near the conduction-band bottom, and at so high a charge, (−2/−4) may not lie in the gap at all, given the error of the correction for the cell's size.", "These further numbers aren't settled. Another state at a charge of −4 isn't counted, since the whole cell rearranged. If it is counted, then by r²SCAN's own states, at +2, +1, 0, −1, −2, −3 and −4, (−2/−4) lies 0.40 eV below the conduction-band bottom."]}, "run_times": {"this_property": ["Our DFT code, r²SCAN single point (28 atoms, 18 k-points): 26 s on 4 vCPUs (AMD EPYC).", "Our DFT code, HSE06 single point with band energies (28 atoms, 18 k-points, bands at 5 k-points): 3.5 min on 32 vCPUs (AMD EPYC).", "Our DFT code, r²SCAN single point with band energies (28 atoms, 32 k-points, bands at 4 k-points): 37 s on 4 vCPUs (AMD EPYC).", "Our DFT code, r²SCAN DFPT Γ-point phonons, permittivity and Born charges with their ground state (28 atoms, 36 k-points, further k-points of its own for the field's response): 5.1 min on 16 vCPUs (AMD EPYC).", "pydefect, finite-size charge corrections, 31 runs: 2 to 3 s each on 4 vCPUs, summing to 65 s.", "Its runs, timed or not, include those on the perfect crystal, and any on an element, but not those behind its hull of competing phases."]}}